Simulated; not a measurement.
{"formula": "CaSiO3", "space_group": "Pm-3m", "property": "large polarons", "method": {"name": "r²SCAN, by Fröhlich's model and Feynman's solution of it, from the band masses, the Born charges and the vibrations at Γ", "program": "dft", "known_error": "In our tests on six simple semiconductors and halides, the electrons' coupling lay within 20% of the value that follows from measurements in five (listed by Devreese, arXiv:cond-mat/0004497) and was half of it in CuCl (whose measured phonon we took from memory), and holes, edges of d or f bands and compounds of Pb, Bi or Po weren't tested."}, "notes": ["Masses are in electron masses, at the polar phonons' energy from each band edge, and α is the Fröhlich coupling. The model leaves out short-range forces, which can trap a carrier whatever its α.", "The remaining notes are on the crystal's structure and ground state.", "The gap in r²SCAN is typically 20 to 30% too narrow, by our tests."], "caution": "Some of these results are doubtful; see the notes after them.", "values": {"electron_frohlich_coupling": 1.77, "electron_polaron_binding_meV": 170, "electron_polaron_mass_m_e": 0.55, "hole_frohlich_coupling": 3.21, "hole_polaron_binding_meV": 316, "hole_polaron_mass_m_e": 3.1, "mean_longitudinal_polar_phonon_meV": 94}, "structure": {"cell": {"a": 3.571}, "sites": [["Ca", "1a", 0, 0, 0], ["Si", "1b", 0.5, 0.5, 0.5], ["O", "3c", 0, 0.5, 0.5]], "relaxed_in": "r²SCAN", "starting_structure": "a calculated one from the Materials Project"}, "ground_state": {"method": "r²SCAN", "program": "dft", "energy_above_hull_meV_per_atom": 195, "magnetic_order": "none"}, "notes_on_the_results": {"notes": ["ε∞ is 3.55 and ε₀ is 19.9, and 1/ε∞ − 1/ε₀, as a mean over directions, is 0.232. The longitudinal polar modes that screen most lie between 80 and 112 meV.", "Electrons, at Γ: the conductivity mass is 0.39, and α uses ⟨√m⟩² = 0.39. Summed over the polar modes, α is 1.77, and with a mean phonon of 94 meV the length √(ħ/2mω) is 10.2 Å. The polaron is bound by 170 meV, and its mass is 0.55.", "Holes, at R: the conductivity mass is 1.5, and α uses ⟨√m⟩² = 1.3, over 3 bands. Summed over the polar modes, α is 3.21, and with a mean phonon of 94 meV the length √(ħ/2mω) is 5.6 Å. The polaron is bound by 316 meV, and its mass is 3.1. The bands' mixing, which is left out, would make the polaron heavier. By direction and band, the masses run from about 0.62 to 7.7 or more, so one mass stands for them only roughly. So heavy a carrier, with so short a length, may really be a small polaron, which this model doesn't describe.", "The remaining notes are on the crystal's structure and ground state.", "The crystal lies 195 meV per atom above another structure of this formula, a measured one (COD 9005777) in space group P-1."]}, "run_times": {"this_property": ["r²SCAN DFPT Γ-point phonons, permittivity and Born charges with their ground state (5 atoms, 256 k-points, further k-points of its own for the field's response): 8 s on 4 vCPUs (Intel Xeon 6975P-C).", "r²SCAN single point with band energies, 2 runs (5 atoms, 256 k-points, bands at 49 k-points): 5 s each on 4 vCPUs (AMD EPYC).", "Together these used 72 vCPU-seconds."]}}